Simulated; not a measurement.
{"formula": "C23H27N3O3S", "space_group": "P1", "property": "orbital make-up of the electronic states", "method": {"name": "r²SCAN+rVV10, with Löwdin's projections of the states", "program": "our DFT code", "known_error": "In our tests on 61 crystals, our DFT code and VASP agreed within 0.05 eV on a centre and 1 point on a share nine times in ten, but another choice of orbitals often changes a share by 10 to 60% of itself, and typically moves a centre by 0.1 eV, or by 0.3 for an early metal's d and 0.7 for a metal's p."}, "notes": ["Our DFT code projects the states on free atoms' orbitals, made orthogonal by Löwdin's method, and our own script averages over energy, so counts and shares are approximate.", "A shell's centre is the mean energy of the middle 80% of its filled states, over all its element's atoms, and its marks are the means around their 10% and 90% points. Its count includes its share of the bonds, so a formally empty shell has one too.", "Energies are from the valence-band top, and states are counted down to −12 eV. A shell may have gaps between its marks, so its centre is a mean and needn't be a level. Weight in a distant band can pull a mark far out, and the centre too.", "The shares of the highest filled and the lowest empty state are means over any states that are degenerate with them. Those within 0.3 eV can differ, since a flatter band nearby can outweigh that state.", "The rest of the states lies in shells that aren't named, such as most elements' outer s, or in no orbital, as between the atoms."], "caution": "Some of these results are doubtful; see the notes after them.", "values": {"filled_shells": {"C 2p": {"electrons_per_atom": 2.8, "centre_eV": -5.58, "lower_mark_eV": -9.6, "upper_mark_eV": -2.0}, "H 1s": {"electrons_per_atom": 0.6, "centre_eV": -6.3, "lower_mark_eV": -9.9, "upper_mark_eV": -3.9}, "O 2p": {"electrons_per_atom": 4.9, "centre_eV": -3.66, "lower_mark_eV": -7.4, "upper_mark_eV": -1.5}, "N 2p": {"electrons_per_atom": 3.2, "centre_eV": -5.7, "lower_mark_eV": -8.9, "upper_mark_eV": -0.6}, "S 3p": {"electrons_per_atom": 1.5, "centre_eV": -7.35, "lower_mark_eV": -11.2, "upper_mark_eV": -5.0}}, "shares_within_0.3_eV_of_the_valence_band_top_percent": {"C 2p": 59, "N 2p": 32, "H 1s": 6, "O 2p": 1, "the rest": 2}, "shares_within_0.3_eV_of_the_conduction_band_bottom_percent": {"C 2p": 78, "N 2p": 17, "H 1s": 3, "the rest": 3}, "shares_of_the_highest_filled_state_percent": {"C 2p": 58, "N 2p": 33, "H 1s": 8, "the rest": 1}, "shares_of_the_lowest_empty_state_percent": {"C 2p": 79, "N 2p": 15, "H 1s": 3, "the rest": 3}}, "structure": {"cell": {"a": 7.015, "b": 8.934, "c": 9.863, "alpha": 96.57, "beta": 110.44, "gamma": 113.67}, "sites": [["C", "1a", 0, 0, 0], ["C", "1a", 0.0204, 0.1934, 0.8337], ["C", "1a", 0.0756, 0.0277, 0.3796], ["C", "1a", 0.0985, 0.7156, 0.3681], ["C", "1a", 0.1095, 0.5505, 0.3617], ["C", "1a", 0.146, 0.3443, 0.9472], ["C", "1a", 0.173, 0.5422, 0.786], ["C", "1a", 0.2173, 0.5116, 0.9285], ["C", "1a", 0.2503, 0.7052, 0.7735], ["C", "1a", 0.2791, 0.0208, 0.3944], ["C", "1a", 0.2874, 0.8673, 0.3883], ["C", "1a", 0.3395, 0.656, 0.0571], ["C", "1a", 0.3758, 0.8504, 0.904], ["C", "1a", 0.3981, 0.0459, 0.748], ["C", "1a", 0.4149, 0.8202, 0.0469], ["C", "1a", 0.6202, 0.1588, 0.0257], ["C", "1a", 0.7295, 0.5278, 0.9047], ["C", "1a", 0.7587, 0.7201, 0.7468], ["C", "1a", 0.8263, 0.8806, 0.7297], ["C", "1a", 0.887, 0.875, 0.362], ["C", "1a", 0.8979, 0.7231, 0.3563], ["C", "1a", 0.9262, 0.8372, 0.0108], ["C", "1a", 0.9513, 0.0281, 0.8565], ["H", "1a", 0.0765, 0.4352, 0.6833], ["H", "1a", 0.0991, 0.1045, 0.1042], ["H", "1a", 0.0647, 0.4809, 0.2469], ["H", "1a", 0.2084, 0.284, 0.4267], ["H", "1a", 0.217, 0.7226, 0.6623], ["H", "1a", 0.2016, 0.3412, 0.0642], ["H", "1a", 0.2832, 0.5729, 0.4338], ["H", "1a", 0.2252, 0.95, 0.6655], ["H", "1a", 0.4014, 0.1697, 0.7621], ["H", "1a", 0.3731, 0.6357, 0.1678], ["H", "1a", 0.449, 0.8691, 0.4034], ["H", "1a", 0.5216, 0.0499, 0.7028], ["H", "1a", 0.5013, 0.927, 0.1482], ["H", "1a", 0.5359, 0.2075, 0.0798], ["H", "1a", 0.5583, 0.4815, 0.902], ["H", "1a", 0.7367, 0.128, 0.1097], ["H", "1a", 0.6691, 0.6034, 0.6538], ["H", "1a", 0.7249, 0.2582, -0.0104], ["H", "1a", 0.7872, 0.8943, 0.6168], ["H", "1a", 0.7234, 0.443, 0.8131], ["H", "1a", 0.7312, 0.8796, 0.3531], ["H", "1a", 0.8513, 0.5363, 0.0139], ["H", "1a", 0.7493, 0.6073, 0.3432], ["H", "1a", 0.9624, 0.1938, 0.7163], ["H", "1a", 0.9282, 0.1784, 0.3998], ["H", "1a", 0.9593, 0.8095, 0.118], ["H", "1a", 0.9876, 0.4649, 0.3978], ["O", "1a", 0.4805, 0.2674, 0.2935], ["O", "1a", 0.5608, 0.3353, 0.5592], ["O", "1a", 0.7158, 0.1674, 0.4668], ["N", "1a", 0.057, 0.1742, 0.377], ["N", "1a", 0.4557, 0.0115, 0.893], ["N", "1a", 0.8076, 0.6994, 0.8864], ["S", "1a", 0.5289, 0.2131, 0.4301]], "relaxed_in": "r²SCAN+rVV10", "starting_structure": "a measured one from the Crystallography Open Database"}, "ground_state": {"method": "r²SCAN+rVV10", "program": "our DFT code", "energy_above_hull_meV_per_atom": 168, "magnetic_order": "none"}, "notes_on_the_results": {"notes": ["What a shell has below the lowest energy that is counted, as in the 2s bands of N, O and F, is left out, so its count can be short. That limit may run through a band here, so the marks and centres of S 3p may depend on it.", "The remaining notes are on the crystal's structure and ground state.", "The crystal's relaxation moved far from the starting structure.", "Its volume ends 7% smaller than in the measured structure from which it began. The calculation leaves out thermal and zero-point expansion.", "In our tests on crystals of molecules, so narrow a gap in r²SCAN+rVV10 was typically 25 to 40% narrower than HSE06's, which may itself be too narrow."]}, "run_times": {"this_property": ["Our DFT code, r²SCAN+rVV10 single point with density of states (57 atoms, 48 k-points, 441-point k-mesh for the density of states): 4.6 min on 16 vCPUs (AMD EPYC)."]}}